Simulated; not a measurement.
{"formula": "Y5Sc4Pd4", "space_group": "I4/m", "property": "a calculation that gave no result", "of": {"calculation": "the spins' linear response", "settings": {"transition": "Néel", "functional": "r2SCAN"}}, "method": {"name": "the spins' linear response, for the crystal as relaxed in r²SCAN", "program": "dft"}, "caution": "The crystal's structure or ground state is in some doubt; see the notes after the results.", "structure": {"cell": {"a": 13.014, "c": 3.708}, "sites": [["Y", "2a", 0, 0, 0], ["Y", "8h", 0.3021, 0.3671, 0], ["Sc", "8h", 0.1227, 0.5742, 0], ["Pd", "8h", 0.0446, 0.2335, 0]], "relaxed_in": "r²SCAN", "starting_structure": "a calculated one from the Alexandria database"}, "ground_state": {"method": "r²SCAN", "program": "dft", "energy_above_hull_meV_per_atom": 57, "magnetic_order": "antiferromagnetic"}, "notes_on_the_results": {"notes": ["The calculation in r²SCAN gave no ordering temperature. The order doesn't hold on the finer mesh, since some of its spins turn over, so there are no values.", "The remaining notes are on the crystal's structure and ground state.", "DFT often gives a metal weak moments that the real one lacks, so this one's may not be real.", "In its magnetic order, a distortion shifts atoms by up to 0.04 Å, which is averaged out in the structure that is given."]}, "run_times": {"this_calculation": ["r²SCAN single point (13 atoms, 40 k-points, spin-polarised, light settings): 78 s on 4 vCPUs (Intel Xeon).", "r²SCAN single point with exchange couplings (13 atoms, 320 k-points, spin-polarised): 2.2 h on 16 vCPUs (AMD EPYC).", "Together these used 35 vCPU-hours."]}}